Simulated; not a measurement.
{"film": "amorphous InGaZnO₄ of low density (4.75 g/cm³)", "defect": "one added H", "series": "Added H atoms in amorphous InGaZnO₄ of low density (4.75 g/cm³), from site to site", "method": "Plane-wave PAW DFT in our DFT code, at the one k-point (¼, ¼, ¼) and at the film's own fixed lattice. r²SCAN found the structures, with the middle of a smooth cutoff at 330 eV in the searches and then at 540 eV. HSE06, DD-PBE0 and HISS are single points at those structures, at 510 eV. DD-PBE0 has 1/ε∞ = 0.337 of exact exchange, by the film's calculated ε∞, and HISS is a double range-separated hybrid. An even number of electrons was relaxed without spin, and then tested for a lower magnetic state in r²SCAN, but in the hybrids only at saddles with a narrow gap. \"HSE06, relaxed\" is no single point, but has each structure converged again in HSE06. At each charge DFT relaxed starting structures about the site, and for a full shell that stayed there a learned potential proposed more. The lowest form at the site was taken, which needn't be the lowest in the cell. Where hops were searched, it then settled, step by step, into any lower minimum that it reaches with its electrons kept, either over less than 0.2 eV or, if that minimum is no hop away, by a way no higher than its lowest hop. Values are for the settled form unless they say otherwise. H was searched throughout one sphere, of radius 3.5 Å about an O, so its forms lie at different places. At +1 it's a hydroxyl. At −1 it was searched as H⁻ on metal, and separately as a hydroxyl beside two electrons that metals trap within 4.2 Å of the H, and a level takes the lower of those in each method unless it says otherwise. That second search mostly began by drawing two metals together as the O between them made way. It had no learned potential, hops or settling, so how fast its form arises is unknown, and charge 0 wasn't started from it. A hop moves an O or H by over 1.5 Å to another site, or changes what an H is bonded to. It keeps any trapped electrons at every minimum and saddle on its way, and in r²SCAN has a barrier back of at least 0.15 eV. Its barrier is r²SCAN's highest saddle over the start, with no zero-point energy or correction for images. Where it has several, those within 0.1 eV of that one were tested too, and some lower ones, as where its prefactor is large. Its rate adds the waiting time over any of them that lengthens the wait by a quarter or more in some method. An untested one may still be the slowest. A rate is along that one way, and counts no time in any minimum but the start. A hop's end may fall further. A single hop may be undone, so these aren't the activation energies of diffusion. Climbing-image nudged elastic bands (NEBs) ran towards the likeliest neighbouring minima. A saddle was sought at each hump, and any that converged was relaxed down both sides, until saddles, or NEBs with no hump, joined the two ends, or a few rounds had run. The lowest hops found are given, with each sort of end in turn. Rates are from harmonic transition-state theory with quantum modes and no thermal expansion, times Skodje and Truhlar's tunnelling factor for a parabolic barrier. A prefactor is one saddle's rate divided by exp(−barrier/kT), so it includes the zero-point energy, which the barrier leaves out. Every method's rate has r²SCAN's prefactor, in which any other mode within 15 cm⁻¹ of zero counts as 15. The modes are the whole cell's, at the lower cutoff. Structures and charges are r²SCAN's. In, Ga and Zn count as bonded to O within 2.65, 2.35 and 2.5 Å, and to H within 2.45, 2.2 and 2.25. A bond to O is broken or made if it passes that by 0.15 Å on both sides. Coordinates are in Å from the O, the vacant site, the H or the middle of two H.", "film's_making": "The film is modelled by 8 cubic, periodic and stoichiometric cells of 168 atoms, with no surface and no hydrogen of their own. A learned potential cooled each from a melt, at 10 K/ps from 1,900 to 700 K, in a swollen box that it then released, which left it less dense, with wider voids. r²SCAN relaxed the cells to zero pressure, though a cube keeps a shear stress of about 1 GPa, and aged them: it put a vacancy (neutral, and +2) or a proton at each O, or a hydride beside each metal atom, relaxed, undid that and relaxed again, and kept any form that was over 0.04 eV lower with no O–O or metal–metal bond. A wider search can still find lower ones. A sputtered or ALD film isn't made so, and its structure may differ.", "known_errors": "At 34 sites r²SCAN's search was repeated with twice the effort and another seed. Of their 50 lowest barriers, 37 stayed within 0.05 eV. The rest moved by a median of 24%, and three several-fold, mostly as the defect began in another form. At the full cutoff and with opposite finite differences, 12 hops' r²SCAN prefactors moved by 0.08 of a decade (root mean square; 20%), but the harmonic approximation itself wasn't tested. Converged again in cells eight times as large, in r²SCAN at the lower cutoff, 61 barriers moved by 0.10 eV (root mean square; 12% of their mean), and most where the defect rearranges the film widely. Nine more had saddles whose filled level lay over r²SCAN's conduction edge or within 0.3 eV of it, and at least four of those ionised. Even with their electrons kept at the defect, the nine fell by 25% on average (17% in HSE06 at those structures), and two by over 75%. At the same structures, 31 r²SCAN barriers differed in VASP by 0.05 eV (root mean square; 6%). Against the RPA at the same structures, 36 barriers of defects with H were on average 12% lower in r²SCAN, and 7 to 8% in HSE06 and DD-PBE0, while HISS's scattered by 12%. For 24 of bare vacancies, the root mean square difference was 5% in HSE06 and DD-PBE0, 10% in r²SCAN and 14% in HISS. ", "lab_check": "We found no measurement of single hops in a film, or of H⁻'s, so only H⁺'s long-range diffusion was tested. For H⁺ in crystalline In₂O₃, HSE06's diffusivity at 450 °C was 6 times the measured one, within our bar of 30 times, but its activation energy was 44% (0.21 eV) too high, which misses our bar of 25%. In amorphous InGaZnO₄, HSE06's diffusivity (a geometric mean of eight cells) was off from four measured ones by a factor of 12 (from the logarithms' root mean square), within the bar of 30, being about 12 times too low at 100 °C and 19 times too high at 400. Its activation energy was 54% (0.44 eV) over the slope through those four, which misses the bar of 25%, and the other methods' were 46 to 68% over. The search was widened after the first comparison, in which HSE06 had a factor of 14 and 61%. The four are from one study, by way of a later paper's figure, of films rich in H whose ratio we took to be 1:1:1, and don't lie on one line: deuterium's slope up to 200 °C is 0.89 eV, and H's from 300 °C is 1.29. In crystalline ZnO, where we set no bar as measured slopes disagree, HSE06's diffusivity at 300 °C was about 85 times two measured ones, which traps may lower. Models of films' anneals and transistors' drift that were built on like calculations have missed their tests against measurements.", "cell": {"atoms": "In24 Ga24 Zn24 O96", "side_Å": 13.91, "film's_density_g/cm³": 4.75}, "site": "cell 2, site 107, an O that was chosen at random, apart from its cell's others", "charges": [{"charge": "+1", "start": {"hydrogen_is": "a hydroxyl", "hydrogen": [{"nearest_O_Å": 0.975, "next_O_Å": 2.14, "between_those_O_Å": 2.81, "nearest_O's_metals": "Zn at 2.09 Å (4 O), Zn at 2.11 Å (4 O), In at 2.26 Å (6 O)", "Bader_charge_e": 0.6}]}, "search": "14 relaxations at neighbouring places, 25 NEBs and 34 saddles", "hops": [{"hop": "the proton moves to another O", "saddles_on_the_way": 1, "H_moves_Å": [1.24], "film's_change": {"furthest_move": "Zn by 0.67 Å", "move_over_0.5_Å": "1 Zn and 1 O", "bonds_broken": "1 In–O and 1 Zn–O"}, "saddle": {"its_unstable_mode_moves_most": "H", "hydrogen": [{"nearest_O_Å": 1.226, "next_O_Å": 1.24, "between_those_O_Å": 2.43, "nearest_O's_metals": "Ga at 1.89 Å (4 O), Ga at 1.90 Å (4 O)", "Bader_charge_e": 0.62}], "atoms_within_3.5_Å_of_the_moving_H_xyz": "H 0.00 0.00 0.00; O 0.00 -0.76 0.96; O 0.15 0.42 -1.16; In 1.65 -1.18 -1.24; Zn -1.36 -0.38 -2.06; Ga -0.75 -2.44 0.50; Zn 1.27 2.07 -1.39; O -0.10 -2.52 -1.24; O 2.87 0.22 -0.26; Ga 1.06 -0.97 2.51; O -2.62 -1.01 -0.86", "imaginary_wavenumber_cm⁻¹": 959}, "end": {"hydrogen_is": "a hydroxyl", "hydrogen": [{"nearest_O_Å": 0.98, "next_O_Å": 1.96, "between_those_O_Å": 2.81, "nearest_O's_metals": "Ga at 1.92 Å (4 O), Ga at 1.94 Å (4 O)", "Bader_charge_e": 0.63}]}, "end_over_the_start_eV": {"r²SCAN": 0.31, "HSE06": 0.24, "DD-PBE0": 0.21, "HISS": 0.17, "HSE06, relaxed": 0.24}, "barrier_eV": {"r²SCAN": 0.52, "HSE06": 0.47, "DD-PBE0": 0.47, "HISS": 0.48, "HSE06, relaxed": 0.47}, "barrier's_range_across_methods": {"eV": 0.05, "percent_of_their_mean": 10}, "zero-point_change_eV": -0.11, "rates": {"100 °C": {"prefactor_THz": 480.0, "log10_of_the_rate_per_second": {"r²SCAN": 7.7, "HSE06": 8.3, "DD-PBE0": 8.3, "HISS": 8.2, "HSE06, relaxed": 8.3}, "range_in_decades": 0.7, "H's_rate_over_D's": 4.9}, "250 °C": {"prefactor_THz": 140.0, "log10_of_the_rate_per_second": {"r²SCAN": 9.1, "HSE06": 9.6, "DD-PBE0": 9.6, "HISS": 9.5, "HSE06, relaxed": 9.6}, "range_in_decades": 0.5, "H's_rate_over_D's": 3.1}, "400 °C": {"prefactor_THz": 74.0, "log10_of_the_rate_per_second": {"r²SCAN": 10.0, "HSE06": 10.3, "DD-PBE0": 10.3, "HISS": 10.3, "HSE06, relaxed": 10.3}, "range_in_decades": 0.4, "H's_rate_over_D's": 2.5}}}, {"hop": "the proton moves to another O", "saddles_on_the_way": 3, "H_moves_Å": [4.28], "film's_change": {"furthest_move": "O by 0.69 Å", "move_over_0.5_Å": "2 O and 1 Zn", "bonds_broken": "1 In–O and 1 Zn–O"}, "saddle": {"its_unstable_mode_moves_most": "H", "hydrogen": [{"nearest_O_Å": 0.968, "next_O_Å": 2.37, "between_those_O_Å": 3.03, "nearest_O's_metals": "Ga at 1.87 Å (4 O), Ga at 1.93 Å (4 O)", "Bader_charge_e": 0.61}], "atoms_within_3.5_Å_of_the_moving_H_xyz": "H 0.00 0.00 0.00; O -0.34 -0.67 -0.61; O 2.27 0.65 0.19; O -1.33 1.58 1.21; Ga 0.17 -0.32 -2.37; O 0.90 -1.29 1.88; Ga -2.00 -1.47 -0.03; In -0.37 0.20 2.48; O -1.95 -1.29 1.78; O -3.14 -0.20 -0.69; In 2.88 -1.06 1.31; Zn -3.06 0.94 0.99; O 1.91 0.49 -2.73; Ga 2.21 2.14 1.41; O 1.13 1.60 2.76; O 0.76 -2.01 -2.70", "imaginary_wavenumber_cm⁻¹": 484}, "end": {"hydrogen_is": "a hydroxyl", "hydrogen": [{"nearest_O_Å": 1.026, "next_O_Å": 1.49, "between_those_O_Å": 2.48, "nearest_O's_metals": "Zn at 2.02 Å (4 O), In at 2.18 Å (5 O), In at 2.18 Å (5 O)", "Bader_charge_e": 0.62}]}, "end_over_the_start_eV": {"r²SCAN": 0.36, "HSE06": 0.26, "DD-PBE0": 0.2, "HISS": 0.13, "HSE06, relaxed": 0.26}, "barrier_eV": {"r²SCAN": 0.95, "HSE06": 0.87, "DD-PBE0": 0.82, "HISS": 0.75, "HSE06, relaxed": 0.87}, "barrier's_range_across_methods": {"eV": 0.2, "percent_of_their_mean": 24}, "zero-point_change_eV": 0.02, "rates": {"100 °C": {"prefactor_THz": 3.8, "log10_of_the_rate_per_second": {"r²SCAN": -0.2, "HSE06": 0.8, "DD-PBE0": 1.6, "HISS": 2.5, "HSE06, relaxed": 0.8}, "range_in_decades": 2.7, "H's_rate_over_D's": 1.6}, "250 °C": {"prefactor_THz": 4.2, "log10_of_the_rate_per_second": {"r²SCAN": 3.5, "HSE06": 4.2, "DD-PBE0": 4.8, "HISS": 5.4, "HSE06, relaxed": 4.2}, "range_in_decades": 1.9, "H's_rate_over_D's": 1.5}, "400 °C": {"prefactor_THz": 4.4, "log10_of_the_rate_per_second": {"r²SCAN": 5.6, "HSE06": 6.1, "DD-PBE0": 6.5, "HISS": 7.1, "HSE06, relaxed": 6.1}, "range_in_decades": 1.5, "H's_rate_over_D's": 1.4}}}, {"hop": "the proton moves to another O", "saddles_on_the_way": 1, "H_moves_Å": [1.71], "film's_change": {"furthest_move": "Zn by 0.37 Å"}, "saddle": {"its_unstable_mode_moves_most": "H", "hydrogen": [{"nearest_O_Å": 1.235, "next_O_Å": 1.31, "between_those_O_Å": 2.44, "nearest_O's_metals": "Zn at 2.01 Å (4 O), In at 2.12 Å (5 O), Zn at 2.14 Å (4 O)", "Bader_charge_e": 0.6}], "atoms_within_3.5_Å_of_the_moving_H_xyz": "H 0.00 0.00 0.00; O -1.12 -0.48 -0.16; O 1.08 0.47 -0.58; Zn -0.31 0.01 -1.93; O 1.49 -1.06 1.80; In 2.56 -1.06 -0.17; O 1.04 -2.67 -0.40; In -2.90 -0.03 0.91; Zn -1.75 -2.53 -0.32; Ga 0.67 -2.68 1.42; Zn 2.42 2.06 -0.53; O -0.23 -1.63 -3.00", "imaginary_wavenumber_cm⁻¹": 1379}, "end": {"hydrogen_is": "a hydroxyl", "hydrogen": [{"nearest_O_Å": 0.976, "next_O_Å": 2.42, "between_those_O_Å": 3.35, "nearest_O's_metals": "Zn at 2.08 Å (4 O), In at 2.16 Å (5 O), Zn at 2.23 Å (4 O)", "Bader_charge_e": 0.59}]}, "end_over_the_start_eV": {"r²SCAN": 0.34, "HSE06": 0.36, "DD-PBE0": 0.36, "HISS": 0.37, "HSE06, relaxed": 0.36}, "barrier_eV": {"r²SCAN": 1.02, "HSE06": 1.09, "DD-PBE0": 1.18, "HISS": 1.27, "HSE06, relaxed": 1.09}, "barrier's_range_across_methods": {"eV": 0.25, "percent_of_their_mean": 22}, "zero-point_change_eV": -0.17, "rates": {"100 °C": {"prefactor_THz": 7400.0, "log10_of_the_rate_per_second": {"r²SCAN": 2.0, "HSE06": 1.2, "DD-PBE0": -0.1, "HISS": -1.3, "HSE06, relaxed": 1.2}, "range_in_decades": 3.3, "H's_rate_over_D's": 10.5}, "250 °C": {"prefactor_THz": 820.0, "log10_of_the_rate_per_second": {"r²SCAN": 5.0, "HSE06": 4.4, "DD-PBE0": 3.5, "HISS": 2.7, "HSE06, relaxed": 4.4}, "range_in_decades": 2.4, "H's_rate_over_D's": 4.1}, "400 °C": {"prefactor_THz": 330.0, "log10_of_the_rate_per_second": {"r²SCAN": 6.8, "HSE06": 6.4, "DD-PBE0": 5.7, "HISS": 5.0, "HSE06, relaxed": 6.4}, "range_in_decades": 1.8, "H's_rate_over_D's": 2.9}}}]}, {"charge": "−1", "start": {"hydrogen_is": "H on metal", "hydrogen": [{"nearest_O_Å": 2.695, "its_metals": "Zn at 1.68 Å (3 O), In at 1.90 Å (5 O)", "Bader_charge_e": -0.44}]}, "search": "22 relaxations at neighbouring places, 16 NEBs and 17 saddles", "ionising": "It can give electrons to the conduction band, as it becomes a hydroxyl. In r²SCAN the lowest such way found has its top 1.27 eV over the start. That is only an upper bound, and has no rate, since the band lies well over its true edge at this k-point.", "hops": [{"hop": "H moves among the metals", "saddles_on_the_way": 1, "H_moves_Å": [2.07], "film's_change": {"furthest_move": "In by 0.79 Å", "move_over_0.5_Å": "1 In and 1 O", "bonds_broken": "1 In–O"}, "saddle": {"its_unstable_mode_moves_most": "H", "hydrogen": [{"nearest_O_Å": 2.673, "its_metals": "In at 1.84 Å (4 O)", "Bader_charge_e": -0.44}], "atoms_within_3.5_Å_of_the_moving_H_xyz": "H 0.00 0.00 0.00; In -1.18 -1.16 0.79; Zn 1.15 -1.64 -1.22; O 0.17 -2.67 0.01; O -2.77 -0.88 -0.60; O -1.11 1.05 -2.71; O 2.87 -0.93 -1.13; In 0.93 1.62 -2.68; O -2.58 -0.05 2.04", "imaginary_wavenumber_cm⁻¹": 101}, "end": {"hydrogen_is": "H on metal", "hydrogen": [{"nearest_O_Å": 3.015, "its_metals": "In at 1.77 Å (4 O)", "Bader_charge_e": -0.42}]}, "end_over_the_start_eV": {"r²SCAN": 0.47, "HSE06": 0.43, "DD-PBE0": 0.46, "HISS": 0.46, "HSE06, relaxed": 0.43}, "barrier_eV": {"r²SCAN": 0.62, "HSE06": 0.61, "DD-PBE0": 0.7, "HISS": 0.79, "HSE06, relaxed": 0.61}, "barrier's_range_across_methods": {"eV": 0.18, "percent_of_their_mean": 27}, "zero-point_change_eV": -0.09, "rates": {"100 °C": {"prefactor_THz": 78.0, "log10_of_the_rate_per_second": {"r²SCAN": 5.6, "HSE06": 5.7, "DD-PBE0": 4.4, "HISS": 3.2, "HSE06, relaxed": 5.6}, "range_in_decades": 2.4, "H's_rate_over_D's": 1.4}, "250 °C": {"prefactor_THz": 51.0, "log10_of_the_rate_per_second": {"r²SCAN": 7.8, "HSE06": 7.8, "DD-PBE0": 6.9, "HISS": 6.1, "HSE06, relaxed": 7.8}, "range_in_decades": 1.7, "H's_rate_over_D's": 1.2}, "400 °C": {"prefactor_THz": 42.0, "log10_of_the_rate_per_second": {"r²SCAN": 9.0, "HSE06": 9.1, "DD-PBE0": 8.3, "HISS": 7.7, "HSE06, relaxed": 9.0}, "range_in_decades": 1.3, "H's_rate_over_D's": 1.2}}}, {"hop": "from H on metal to a hydroxyl", "saddles_on_the_way": 1, "H_moves_Å": [2.7], "film's_change": {"furthest_move": "O by 0.90 Å", "move_over_0.5_Å": "3 O", "bonds_broken": "2 In–O"}, "saddle": {"its_unstable_mode_moves_most": "H", "hydrogen": [{"nearest_O_Å": 1.369, "next_O_Å": 2.69, "between_those_O_Å": 2.78, "nearest_O's_metals": "Ga at 1.86 Å (4 O), In at 2.11 Å (4 O), In at 2.44 Å (5 O)", "its_metals": "Zn at 1.95 Å (3 O), In at 2.05 Å (5 O)", "Bader_charge_e": 0.03}], "atoms_within_3.5_Å_of_the_moving_H_xyz": "H 0.00 0.00 0.00; O -0.93 0.71 -0.70; Zn 1.34 -1.29 0.57; In 1.44 1.29 -0.68; Ga -0.78 0.11 -2.45; O 1.08 -0.05 -2.46; In -1.60 2.43 0.33; O -2.46 -0.88 1.34; O 0.36 -2.39 1.81; O 0.27 3.21 0.60; O 1.47 -2.87 -0.90", "imaginary_wavenumber_cm⁻¹": 1452}, "end": {"hydrogen_is": "a hydroxyl", "hydrogen": [{"nearest_O_Å": 1.012, "next_O_Å": 1.61, "between_those_O_Å": 2.61, "nearest_O's_metals": "Ga at 1.87 Å (4 O), In at 2.20 Å (4 O)", "Bader_charge_e": 0.64}], "trapped_electrons": {"of_the_highest_filled_level": "In with 3 O has 26% (and gains 0.79 e), Zn with 3 O has 10% (and gains 0.17 e)", "closest_of_those_metals": "In–Zn at 2.75 Å, against 3.64 in the perfect film"}}, "end_over_the_start_eV": {"r²SCAN": -0.17, "HSE06": -0.19, "DD-PBE0": -0.03, "HISS": 0.05, "HSE06, relaxed": -0.21}, "barrier_eV": {"r²SCAN": 1.25, "HSE06": 1.36, "DD-PBE0": 1.53, "HISS": 1.67}, "barrier's_range_across_methods": {"eV": 0.43, "percent_of_their_mean": 29}, "zero-point_change_eV": -0.11, "rates": {"100 °C": {"prefactor_THz": 4100.0, "log10_of_the_rate_per_second": {"HSE06": -2.7, "DD-PBE0": -5.0, "HISS": -7.0}, "range_in_decades": 4.3, "H's_rate_over_D's": 7.0}, "250 °C": {"prefactor_THz": 640.0, "log10_of_the_rate_per_second": {"HSE06": 1.8, "DD-PBE0": 0.1, "HISS": -1.3}, "range_in_decades": 3.1, "H's_rate_over_D's": 2.5}, "400 °C": {"prefactor_THz": 350.0, "log10_of_the_rate_per_second": {"HSE06": 4.4, "DD-PBE0": 3.1, "HISS": 2.0}, "range_in_decades": 2.4, "H's_rate_over_D's": 2.0}}, "notes": ["At the saddle, in r²SCAN, the highest filled level lies over the conduction edge or within 0.3 eV of it, so in a larger cell the band may take its electrons.", "At the saddle, relaxing in HSE06 led to another structure, with a move of 0.6 Å, so that has no value.", "At the end, in r²SCAN and HSE06, the highest filled level lies over the conduction edge or within 0.3 eV of it, so in a larger cell the band may take its electrons."]}]}], "note_on_the_runs": "A run of rough relaxations has up to four, with the time of all and the steps of the longest.", "run_times": ["rough r²SCAN relaxations of a search, in our DFT code, 10 runs (169 atoms): 129 to 687 s each on 8 vCPUs (AMD EPYC).", "rough r²SCAN bands, with their saddles and descents, in our DFT code, 41 runs (169 atoms): 151 to 3,120 s each on 8 vCPUs (AMD EPYC, Intel Xeon).", "r²SCAN saddle search and single point, in our DFT code, 6 runs (169 atoms): 342 to 505 s each on 8 vCPUs (AMD EPYC).", "single points in HSE06, DD-PBE0, HISS, with the search for lower states, in our DFT code, 10 runs (169 atoms): 40 to 125 s each on one H200.", "HSE06 saddle search and single point, in our DFT code, 4 runs (169 atoms): 34 to 64 s each on one H200.", "r²SCAN relaxation and single point, in our DFT code, 5 runs (169 atoms): 278 to 417 s each on 8 vCPUs (AMD EPYC).", "HSE06 relaxation and single point, in our DFT code, 4 runs (169 atoms): 23 to 30 s each on one H200.", "the whole cell's rough r²SCAN force constants, by finite differences, in our DFT code, 6 runs (169 atoms): 201 to 241 s each on one H200.", "HSE06 saddle search and single point, in our DFT code (169 atoms): 38 s on one H100.", "HSE06 relaxation and single point, in our DFT code (169 atoms): 27 s on one H100.", "the whole cell's rough r²SCAN force constants, by finite differences, in our DFT code, 3 runs (169 atoms): 220 to 250 s each on one H100.", "single points in r²SCAN, HSE06, DD-PBE0, HISS, with the search for lower states, in our DFT code, 3 runs (169 atoms): 46 to 75 s each on one H100."]}